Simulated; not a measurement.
{"formula": "CaMg2Rh3O8", "space_group": "R3m", "property": "electric field gradients and quadrupole couplings", "method": {"name": "r²SCAN", "program": "dft", "known_error": "These runs use the DFT code's usual PAW data, as the ground state did."}, "notes": ["The gradients are for atoms at rest. Vzz is the tensor's principal value of largest size. A coupling is the size of eQVzz/h, for the isotope's tabulated quadrupole moment Q (Stone, IAEA, INDC(NDS)-0833, 2021). A site's number counts its element's sites in the structure's order.", "The gradients are those of the magnetic state, whose order, uneven filling of the orbitals or slight distortion can give a site a gradient or an asymmetry that the structure's symmetry forbids. Where it makes a site's atoms differ, the largest is given. An NQR line leaves out the hyperfine field of that order, which would split it.", "The remaining notes are on the crystal's structure and ground state.", "Without a U, r²SCAN can turn an insulating oxide or halide with moments into a metal.", "r²SCAN can give a metal moments that are too large, or that the real one lacks, and can choose the wrong order."], "caution": "Some of these results are doubtful; see the notes after them.", "structure": {"cell": {"a": 6.207, "c": 14.661}, "sites": [["Ca", "3a", 0, 0, 0], ["Mg", "3a", 0, 0, 0.2382], ["Mg", "3a", 0, 0, 0.6151], ["Rh", "9b", 0.1678, 0.8322, 0.4511], ["O", "3a", 0, 0, 0.3785], ["O", "3a", 0, 0, 0.8509], ["O", "9b", 0.1428, 0.8572, 0.7097], ["O", "9b", 0.1785, 0.8215, 0.1941]], "relaxed_in": "r²SCAN", "starting_structure": "a calculated one from the Alexandria database"}, "values": {"sites": {"Ca": {"Vzz_1e21_V_per_m2": 1.06, "asymmetry": 0.0, "isotope": "43Ca", "quadrupole_coupling_size_MHz": 1.04, "highest_NQR_line_MHz": 0.223}, "Mg1": {"Vzz_1e21_V_per_m2": 0.28, "asymmetry": 0.0, "Vzz_axis": "along c (towards a neighbouring O)", "isotope": "25Mg", "quadrupole_coupling_size_MHz": 1.35, "highest_NQR_line_MHz": 0.404}, "Mg2": {"Vzz_1e21_V_per_m2": -0.52, "asymmetry": 0.0, "Vzz_axis": "along c", "isotope": "25Mg", "quadrupole_coupling_size_MHz": 2.5, "highest_NQR_line_MHz": 0.75}, "Rh": {"Vzz_1e21_V_per_m2": -2.43, "asymmetry": 0.88}, "O1": {"Vzz_1e21_V_per_m2": -2.64, "asymmetry": 0.0, "isotope": "17O", "quadrupole_coupling_size_MHz": 1.63, "highest_NQR_line_MHz": 0.489}, "O2": {"Vzz_1e21_V_per_m2": -6.3, "asymmetry": 0.0, "isotope": "17O", "quadrupole_coupling_size_MHz": 3.9, "highest_NQR_line_MHz": 1.17}, "O3": {"Vzz_1e21_V_per_m2": -8.39, "asymmetry": 0.7, "isotope": "17O", "quadrupole_coupling_size_MHz": 5.19, "highest_NQR_line_MHz": 1.44}, "O4": {"Vzz_1e21_V_per_m2": -5.7, "asymmetry": 0.53, "isotope": "17O", "quadrupole_coupling_size_MHz": 3.53, "highest_NQR_line_MHz": 1.01}}}, "ground_state": {"method": "r²SCAN", "program": "dft", "energy_above_hull_meV_per_atom": 61, "magnetic_order": "antiferromagnetic", "kind_of_order_is_decided_in_this_method": false}, "notes_on_the_results": {"notes": ["At Ca, Rh, O1, O2, O3 and O4, a coarser mesh of k-points may change the gradient by up to a quarter, or by 0.04 × 10²¹ V/m² where it is small.", "Where the asymmetry is near 1, Vzz's sign and axis say little."]}, "run_times": {"this_property": ["r²SCAN single point with electric field gradients (28 atoms, 338 k-points, spin-polarised): 72 s on 16 vCPUs (Intel Xeon).", "r²SCAN single point with electric field gradients on a coarser k-mesh as a check (28 atoms, 196 k-points, spin-polarised): 2.3 min on 4 vCPUs (Intel Xeon).", "Together these used 29 vCPU-minutes."]}}